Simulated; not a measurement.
{"formula": "GaAl3Sb4", "space_group": "P-43m", "property": "point defect", "of": {"defect": "Al on Ga's site"}, "method": {"name": "HSE06 supercell at one k-point, with the atoms held where r²SCAN+rVV10 left them after a search in PBEsol, and corrected for its size", "program": "VASP 6.6.1, with our DFT code for the band gap and the permittivities, and pydefect 0.10.1 for the correction", "known_error": "This sort of defect wasn't checked systematically, but donors' levels deeper than 0.1 eV were 0.3 eV from measured ones on average, and anion vacancies' 0.5 eV."}, "notes": ["Charges from +2 to −2 were calculated, in a supercell of 48 atoms whose images lie 10.6 Å apart. There, at one mean-value k-point, away from Γ, VASP relaxed twelve defect structures with PBEsol, and then, with r²SCAN+rVV10, the best at each charge that the defect held. A relaxation stops, often at its first step in the second functional, once it is predicted to gain under 4 meV more in the first or 8 meV in the second, and that gain is counted. One that runs out of steps may have up to 50 meV left. The size correction (after Kumagai and Oba) uses a static permittivity of 12.5.", "An electron that might trap itself beside it wasn't sought. Only the nearest neighbours are listed, so longer bonds may be left out.", "The remaining notes are on the crystal's structure and ground state.", "Without spin–orbit coupling, a narrow gap in r²SCAN+rVV10 of a compound of Sb, Te, Hg or Tl can be too wide as well as too narrow.", "With spin–orbit coupling a gap in r²SCAN+rVV10 is usually too narrow, so it needn't be nearer the real one than the gap without."], "structure": {"cell": {"a": 6.146}, "sites": [["Ga", "1a", 0, 0, 0], ["Al", "3c", 0, 0.5, 0.5], ["Sb", "4e", 0.2494, 0.2494, 0.2494]], "relaxed_in": "r²SCAN+rVV10", "starting_structure": "an ordered model of a disordered alloy, made by putting other elements into a structure from the Materials Project or the Crystallography Open Database and relaxing it with the learned potential PET-OMat"}, "values": {"host_band_gap_eV": 1.12, "stable_charges": [0], "transition_levels": []}, "ground_state": {"method": "r²SCAN+rVV10", "program": "our DFT code", "energy_above_hull_meV_per_atom": 2, "magnetic_order": "none"}, "notes_on_the_results": {"notes": ["VASP then ran HSE06 on one of the defect's structures and on the perfect cell, with the atoms held. Those are the states that were stable in r²SCAN or might become so, and the hybrid hasn't tested any other charge. The valence-band top is the perfect cell's highest level, moved by r²SCAN's step from its k-point to the true top, and the gap of 1.1 eV is HSE06's by our DFT code. These values leave out spin–orbit coupling, which narrows the ground state's gap by 0.21 eV.", "The defect is neutral at every Fermi level, with no level found in the gap. No positive state was found to be stable in the gap. No negative state was found to be stable in the gap.", "Counting from the valence-band top, the study from r²SCAN+rVV10's energies, in the same gap, has no level in the gap.", "At a charge of 0, it has 4 Sb at 2.67 Å, where Ga had 4 Sb at 2.65 Å."]}, "run_times": {"this_property": ["Our DFT code, r²SCAN single point, 2 runs (8 atoms): 5 s (54 k-points) and 8 s (256 k-points) on 4 vCPUs (AMD EPYC).", "Our DFT code, r²SCAN single point with band energies, 3 runs (8 atoms, 5×5×5 k-mesh): from 6 s (bands at 4 k-points) to 11 s (bands at 36 k-points) on 4 vCPUs (AMD EPYC), summing to 23 s.", "Our DFT code, HSE06 single point (8 atoms, 54 k-points): 17 s on 16 vCPUs (AMD EPYC).", "Our DFT code, r²SCAN DFPT Γ-point phonons, permittivity and Born charges with their ground state (8 atoms, 5×5×5 k-mesh, 7×7×7 k-mesh for the density and further k-points of its own for the field's response): 27 s on 16 vCPUs (AMD EPYC).", "pydefect, finite-size charge corrections, 11 runs: 2 to 3 s each on 4 vCPUs, summing to 29 s.", "Its runs, timed or not, include those on the perfect crystal, and the semilocal search for the defect's structures."]}}